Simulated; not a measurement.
{"step": "CH3NH* → CH3N* + H*", "face": "Al₃Sc(111)", "about": "Part of a network of reactions for the thermal atomic layer deposition of Al3Sc on itself. The slab was cut from the crystal at rev-vdW-DF2's lattice (a = 4.094 Å), and is 7.3 Å thick, with its lowest 50% of atoms held and Al and Sc outermost. In rev-vdW-DF2 it had the lowest surface energy of 9 endings of 5 low-index faces that aren't polar, each in its smallest cell, at chemical potentials midway between those of the film's equilibria with its two neighbouring solids. In rev-vdW-DF2's tests of this slab with Cl, CO and an adatom, a finer k-mesh than the energies' moved an energy of adsorption by up to 0.03 eV (2.3%), a wider cell (where the site was the same) by 0.04 eV (2.8%), and more held layers by 0.11 eV (7.6%), where the percentages are of those energies' mean size.", "method": "Plane-wave PAW DFT in our DFT code. rev-vdW-DF2 made the structures and vibrations, from starts that learned potentials proposed, and r²SCAN+rVV10, optB88-vdW and RPBE are single points on those structures. optB88-vdW is close kin to rev-vdW-DF2, so their agreement shows little, and RPBE has no dispersion, so it binds large fragments too weakly. A star marks what is adsorbed. Each fragment is alone in its cell on a clean face, where a film that grows is crowded and rough. Energies are electronic, with no zero-point energy unless they say so. The slab is Al48Sc16, with its lowest 32 atoms held, in a cell of 1.16 nm² by 25 Å, with a dipole correction. Its k-mesh is 2×2 shifted for structures and 3×3 shifted for energies, which are extrapolated from a Gaussian smearing of 0.2 eV. Each energy had a search for lower electronic states. rev-vdW-DF2's also tested for a magnet, and the other methods have spin only where it found one. Wavenumbers are with the slab held still, so by the reduced mass the stretch of a bond to one of its atoms is too low, by up to about half where that atom is much the lighter. Reactants and products are each at their lowest found, and apart, from runs that aren't among those timed here. Atoms count as bonded within 1.22 times the sum of their covalent radii plus 0.1 Å, and hollows of different stacking aren't told apart.", "search": "The learned potential PET-MAD began 18 scans and 40 guesses with the bonds half made, and refined the lowest, which it also tried at 24 other places. Another learned potential climbed from 32 copies of the lowest tops. DFT tried 3 of the lowest paths, and a lower one may exist. Moves between sites and conformers are taken to be faster than the step. One calculator jumped between all these structures, which is the likely cause of any warning on its trajectory's energy.", "known_errors": ["Against 15 barriers of small molecules on Ru, Rh, Ir and NiAl, derived from measurements (three are those of functionals that match molecular beams, one of them RPBE), the mean absolute error was 0.41 eV (46% of the mean size) in rev-vdW-DF2, 0.50 (55%) in r²SCAN+rVV10, 0.35 (39%) in optB88-vdW and 0.16 (18%) in RPBE. On average rev-vdW-DF2 put the 7 from the gas 0.56 eV (77%) too low, the 5 splittings on the surface 0.29 eV (31%) too low and the 3 recombinations 0.28 eV (22%) too high. In rev-vdW-DF2, 29 differences between them of over 0.2 eV (0.87 on average) were 58% off, and 86% had the right sign. So rev-vdW-DF2 missed our pass mark (0.2 eV and 25%, with differences under 50% off and 85% right in sign). RPBE met it. Trends between faces are barely tested. No measured case had a halogen, a precursor or a large ligand, or was on Mo or a silicide.", "A random 162 steps were searched again on PET-MAD alone, about three times as hard and from another seed. In rev-vdW-DF2 its top was over 0.1 eV lower (about 14% of a typical barrier) in 24, and that much higher in 11. Only 10 of the lower ones were converged saddles that lead to the products, and those were at most 0.5 eV lower.", "As a test of the program alone, VASP made r²SCAN+rVV10 single points on the same structures for 1099 steps of smaller fragments without spin. Its barriers differed from our DFT code's by a mean 0.004 eV (0.6% of their mean size), and by at most 0.03."], "outcome": "The top is a saddle that was converged on DFT's forces, with a negative curvature along its mode. DFT relaxations from its two sides gave the structures before and after it. Those could stop at 0.05 eV/Å, so either may be a shelf and no true minimum.", "top_above_the_reactants_eV": {"rev-vdW-DF2": 0.79, "r²SCAN+rVV10": 0.84, "optB88-vdW": 0.82, "RPBE": 0.93, "range": "0.14 eV, 17% of their mean size (0.05 eV without RPBE)"}, "reaction_energy_eV": {"rev-vdW-DF2": -0.73, "r²SCAN+rVV10": -0.78, "optB88-vdW": -0.77, "RPBE": -0.5, "range": "0.28 eV, 40% of their mean size (0.05 eV without RPBE)", "signs": "agree"}, "rates": {"about": "By transition-state theory, at kT/h over the highest in free energy of the top and the two sides, with no tunnelling, diffusion or count of equivalent paths. Where two fragments meet, a constant is per site, and is to be multiplied by both coverages. The adsorbate's atoms vibrate harmonically on a rigid slab, with imaginary modes and those under 50 cm⁻¹ raised to that, which understates the entropy of what is loosely bound.", "°C": [200, 300, 400], "forward": {"rev-vdW-DF2_zero_point_change_to_the_top_eV": -0.18, "rev-vdW-DF2_prefactor_over_the_top_at_300_°C_per_s": "5.9e+12", "log10_rate_constant_per_s": {"rev-vdW-DF2": [6.2, 7.4, 8.2], "r²SCAN+rVV10": [5.6, 6.9, 7.9], "optB88-vdW": [5.8, 7.1, 8.0], "RPBE": [4.7, 6.2, 7.2], "range": [1.5, 1.2, 1.0], "range_without_RPBE": [0.6, 0.5, 0.3]}}, "backward": {"rev-vdW-DF2_zero_point_change_to_the_top_eV": -0.02, "rev-vdW-DF2_prefactor_over_the_top_at_300_°C_per_s": "2.5e+13", "log10_rate_constant_per_s": {"rev-vdW-DF2": [-2.6, 0.2, 2.2], "r²SCAN+rVV10": [-3.7, -0.7, 1.5], "optB88-vdW": [-3.4, -0.4, 1.7], "RPBE": [-1.6, 1.1, 3.0], "range": [2.1, 1.8, 1.5], "range_without_RPBE": [1.1, 0.9, 0.7]}}}, "in_rev-vdW-DF2": {"apart": {"CH3NH*": "N to 1 Al and 1 Sc", "CH3N*": "C to 1 Sc; H to 1 Sc; N to 2 Al and 1 Sc", "H*": "H to 2 Al and 1 Sc"}, "along_the_path": {"before": {"eV_against_the_top_on_the_structures_mesh": -0.79, "parting_N5–H6_Å": 1.03, "bonded": "N to 1 Al and 1 Sc"}, "top": {"eV_against_the_top_on_the_structures_mesh": 0.0, "parting_N5–H6_Å": 1.35, "bonded": "N to 2 Al and 1 Sc; H to 1 Sc"}, "after": {"eV_against_the_top_on_the_structures_mesh": -1.43, "parting_N5–H6_Å": 3.12, "bonded": "N to 2 Al and 1 Sc; H to 2 Al and 1 Sc"}}, "at_the_top": {"bonds_to_the_slab_Å": {"N5–Al(s)": [1.98, 2.13], "N5–Sc(s)": [2.19], "H6–Sc(s)": [1.97]}, "own_bonds_Å": {"C1–H2": 1.1, "C1–H3": 1.1, "C1–H4": 1.1, "C1–N5": 1.48, "N5–H6": 1.35}, "bader_charge_e": -1.45, "bader_charges_e": {"C1": 0.31, "H2": 0.01, "H3": 0.01, "H4": 0.01, "N5": -1.62, "H6": -0.17}, "work_function_eV": {"clean": 4.43, "with_it": 4.13}, "d_band_centre_of_the_bonded_atoms_when_clean_eV": 1.95, "largest_move_of_a_slab_atom_Å": 0.19, "wavenumbers_cm-1": "1326i 122 133 165 273 346 372 806 1009 1089 1096 1390 1411 1429 1443 2899 2961 2978", "structure_Å": "C1 0.00 0.00 2.57; H2 0.88 0.64 2.75; H3 -0.88 0.48 3.03; H4 0.17 -0.97 3.07; N5 -0.21 -0.21 1.12; H6 -0.44 -1.54 1.05; Sc(s) -1.84 -0.89 -0.17; Al(s) 1.25 -0.84 -0.06; Al(s) -0.39 1.59 0.01"}}, "run_times": ["a search for a fragment's poses with the learned potential PET-MAD (70 atoms): 169 s on 16 vCPUs (AMD EPYC).", "a search for a step's saddles with the learned potential PET-MAD (70 atoms): 1,193 s on 16 vCPUs (AMD EPYC).", "rev-vdW-DF2 search for a saddle and its ends in our DFT code, with the learned potential PET-MAD choosing the steps (70 atoms): 718 s on 16 vCPUs (AMD EPYC).", "rev-vdW-DF2 relaxation of a slab in our DFT code (64 atoms): 17 s on 16 vCPUs (AMD EPYC).", "rev-vdW-DF2 single point on a slab in our DFT code, with a search for lower electronic states, 3 runs (64 to 70 atoms): 14 to 235 s each on 16 vCPUs (AMD EPYC).", "r²SCAN+rVV10 single point on a slab in our DFT code, with a search for lower electronic states, 2 runs (64 to 70 atoms): 59 to 140 s each on 16 vCPUs (AMD EPYC).", "optB88-vdW single point on a slab in our DFT code, with a search for lower electronic states, 2 runs (64 to 70 atoms): 23 to 48 s each on 16 vCPUs (AMD EPYC).", "RPBE single point on a slab in our DFT code, with a search for lower electronic states, 2 runs (64 to 70 atoms): 12 to 36 s each on 16 vCPUs (AMD EPYC).", "searches for saddles and their ends with a learned potential, and not DFT (70 atoms): 14 s on one shared H100.", "rev-vdW-DF2 force constants of an adsorbate by finite differences in our DFT code (70 atoms): 408 s on 16 vCPUs (AMD EPYC)."]}